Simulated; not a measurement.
{"formula": "Ca8AgAu2", "space_group": "Cm", "property": "electric field gradients and quadrupole couplings", "method": {"name": "r²SCAN", "program": "dft", "known_error": "These runs use's own PAW data, which differ from the ground state's."}, "notes": ["The gradients are for atoms at rest. Vzz is the tensor's principal value of largest size. A coupling is the size of eQVzz/h, for the isotope's tabulated quadrupole moment Q (Stone, IAEA, INDC(NDS)-0833, 2021). A site's number counts its element's sites in the structure's order.", "Spin–orbit coupling is left out, which can move the gradients at and beside Au. In our tests it moved some heavy elements' by next to nothing, and Bi's in Bi₂Se₃ by over half."], "caution": "Some of these results are doubtful; see the notes after them.", "values": {"sites": {"Ca1": {"Vzz_1e21_V_per_m2": 1.77, "asymmetry": 0.13, "isotope": "43Ca", "quadrupole_coupling_size_MHz": 1.75, "highest_NQR_line_MHz": 0.374}, "Ca2": {"Vzz_1e21_V_per_m2": 2.26, "asymmetry": 0.29, "isotope": "43Ca", "quadrupole_coupling_size_MHz": 2.23, "highest_NQR_line_MHz": 0.473}, "Ca3": {"Vzz_1e21_V_per_m2": -2.29, "asymmetry": 0.84, "isotope": "43Ca", "quadrupole_coupling_size_MHz": 2.26, "highest_NQR_line_MHz": 0.447}, "Ca4": {"Vzz_1e21_V_per_m2": -1.65, "asymmetry": 0.53, "isotope": "43Ca", "quadrupole_coupling_size_MHz": 1.63, "highest_NQR_line_MHz": 0.339}, "Ca5": {"Vzz_1e21_V_per_m2": 2.94, "asymmetry": 0.48, "isotope": "43Ca", "quadrupole_coupling_size_MHz": 2.9, "highest_NQR_line_MHz": 0.606}, "Ag": {"Vzz_1e21_V_per_m2": 4.5, "asymmetry": 0.71}, "Au": {"Vzz_1e21_V_per_m2": -10.3, "asymmetry": 0.44, "Vzz_axis": "at 82° to its shortest bond (to Ca)", "isotope": "197Au", "quadrupole_coupling_size_MHz": 136, "highest_NQR_line_MHz": 70.3}}}, "structure": {"cell": {"a": 9.175, "b": 13.315, "c": 6.126, "beta": 105.97}, "sites": [["Ca", "2a", 0, 0, 0], ["Ca", "2a", 0.2639, 0, 0.6154], ["Ca", "4b", 0.1283, 0.2714, 0.8032], ["Ca", "4b", 0.3309, 0.3687, 0.3935], ["Ca", "4b", 0.4293, 0.1322, 0.2042], ["Ag", "2a", 0.6334, 0, 0.9536], ["Au", "4b", 0.1325, 0.1857, 0.3109]], "relaxed_in": "r²SCAN", "starting_structure": "a calculated one from the Alexandria database"}, "ground_state": {"method": "r²SCAN", "program": "dft", "energy_above_hull_meV_per_atom": 70, "magnetic_order": "none"}, "notes_on_the_results": {"notes": ["By Löwdin's projections in the DFT code, Au's d orbitals hold 9.67 electrons, and dxy + dx²−y² − (dxz + dyz)/2 − dz² is −0.01, with z along the axis of Vzz. These counts move charge from anions to cations, so they compare only between sites with like neighbours, and to about 0.03 electron. A positive imbalance makes Vzz more positive, but uneven p orbitals, which aren't counted, often outweigh it.", "The gradient at Au is less sure than the known error says. Those of linear gold(I) were 11 to 38% too small, and those of square-planar gold(III) up to 1.9 mm/s off, most of all where the measured one is near zero.", "At Ca1, Ca2, Ca3, Ca4, Ca5 and Ag, a coarser mesh of k-points may change the gradient by up to a quarter, or by 0.04 × 10²¹ V/m² where it is small.", "Where the asymmetry is near 1, Vzz's sign and axis say little."]}, "run_times": {"this_property": ["r²SCAN single point with electric field gradients (11 atoms, 588 k-points): 4.1 min on 4 vCPUs (Intel Xeon).", "r²SCAN single point with electric field gradients on a coarser k-mesh as a check (11 atoms, 288 k-points): 2.4 min on 4 vCPUs (Intel Xeon).", "r²SCAN single point (11 atoms, 288 k-points): 29 s on 16 vCPUs (AMD EPYC).", "Together these used 34 vCPU-minutes."]}}